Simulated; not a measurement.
{"formula": "Pd9Pt2Ag", "space_group": "P4/mmm", "property": "Bader charges", "method": {"name": "r²SCAN, with Bader's analysis of the density", "program": "our DFT code", "known_error": "In our tests on over 100 crystals, our DFT code's and VASP's mean charges of an element differed by 0.01 e in the median, and by about 0.3 e at most, in perchlorates, where our DFT code's match a calculation with all the electrons."}, "notes": ["Sites are numbered by element in the order of the structure's list, and are given only where an element's atoms differ by 0.05 e or more.", "A Bader charge is not an oxidation state: in a salt it's usually smaller, and in an alloy it also counts how the atoms share the space.", "Our own script averages the atoms' charges, and gives any maximum of the density on a bond between two like atoms of a non-metal or metalloid to those atoms.", "Electrons between the atoms, as in an electride, count as an atom's unless the density has a maximum there.", "The values leave out spin–orbit coupling.", "The remaining notes are on the crystal's structure and ground state.", "The magnetic orders were compared without spin–orbit coupling, which is strong on Pt, and can change which is lowest."], "caution": "The crystal's structure or ground state is in some doubt; see the notes after the results.", "values": {"mean_charges_e": {"Pd": 0.03, "Pt": -0.22, "Ag": 0.14}, "charges_of_unlike_sites_e": {"Pd1": -0.05, "Pd2": 0.09, "Pd3": 0.07, "Pd4": 0.01}, "mean_basin_volumes_Å3": {"Pd": 14.8, "Pt": 16.9, "Ag": 14.8}}, "structure": {"cell": {"a": 3.918, "c": 11.854}, "sites": [["Pd", "1a", 0, 0, 0], ["Pd", "2e", 0, 0.5, 0.5], ["Pd", "2g", 0, 0, 0.334], ["Pd", "4i", 0, 0.5, 0.1695], ["Pt", "2h", 0.5, 0.5, 0.3359], ["Ag", "1c", 0.5, 0.5, 0]], "relaxed_in": "r²SCAN", "starting_structure": "a calculated one from the Alexandria database"}, "ground_state": {"method": "r²SCAN", "program": "our DFT code", "energy_above_hull_meV_per_atom": 15, "magnetic_order": "ferromagnetic", "kind_of_order_is_decided_in_this_method": false}, "notes_on_the_results": {"notes": ["The remaining notes are on the crystal's structure and ground state.", "The magnetic order is undecided, since the lowest states are too close to rank with confidence. DFT often gives a metal weak moments that the real one lacks, so this one's may not be real.", "Spin–orbit coupling takes the ground state's largest spin moment from 0.46 to 0.22 μB."]}, "run_times": {"this_property": ["Our DFT code, r²SCAN single point with Bader charges (12 atoms, 648 k-points, spin-polarised): 39 s on 16 vCPUs (AMD EPYC)."]}}